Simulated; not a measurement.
{"formula": "Mg3MnCo8", "space_group": "R3m", "property": "relaxed structure and formation energy", "method": {"name": "r²SCAN", "program": "dft", "known_error": "On magnetic metals in our tests, it missed measured formation enthalpies by 0.08 eV per atom and volumes by 2% on average. Its competing phases and elements may have used any of our builds. Put on one zero, their energies agreed within 0.13 meV per atom in nine of ten, but about one magnetic run in fifty ended in another state."}, "notes": ["A learned potential took the relaxation's first steps, and DFT finished it. No distortion of lower symmetry was looked for, except any that an order of spins or orbitals brings, so the crystal may be unstable against one.", "The hull is built from a list of measured and predicted phases of these elements, in the same method. Most of those were relaxed by a learned potential and then loosely by DFT, which in a few left the potential's cell as it was.", "In our tests the cohesive energies of 22 transition metals missed by 0.4 eV per atom on average, and a compound carries its elements' errors in proportion.", "The states at the Fermi level are averaged over about 0.1 eV.", "A label such as Mg1 counts that element's sites, in the structure's order.", "The formation energy is relative to hcp Mg, antiferromagnetic δ-Mn (lower in r²SCAN than its usual form) and ferromagnetic fcc Co (lower in r²SCAN than its usual form).", "Our list of phases has no other structure of this formula, so none was compared.", "r²SCAN puts the magnetic metals Cr, Fe and Co too low in energy beside many of their compounds, so one that has been made can seem unstable, most of all where that element is among its competing phases. In our tests, the formation energies of CoSb, Co₂P, Zr₂Co, HfCo₂, FeGe, FeSi and Cr₃Si lay about 0.1 to 0.2 eV per atom above measured ones, but those of Pt's alloys with Cr or Fe (CrPt₃, FePt, FePt₃ and Fe₃Pt) lay about as far below.", "r²SCAN can give a metal moments that are too large, or that the real one lacks, and can choose the wrong order."], "structure": {"cell": {"a": 4.801, "c": 23.426}, "sites": [["Mg", "3a", 0, 0, 0], ["Mg", "3a", 0, 0, 0.1263], ["Mg", "3a", 0, 0, 0.5028], ["Mn", "3a", 0, 0, 0.6274], ["Co", "3a", 0, 0, 0.3138], ["Co", "3a", 0, 0, 0.8136], ["Co", "9b", 0.1668, 0.8332, 0.898], ["Co", "9b", 0.1675, 0.8325, 0.3962]], "relaxed_in": "r²SCAN", "before_relaxation": {"source": "a calculated one from the Alexandria database", "space_group": "R3m", "cell": {"a": 4.81, "c": 23.477}, "sites": [["Mg", "3a", 0, 0, 0], ["Mg", "3a", 0, 0, 0.1264], ["Mg", "3a", 0, 0, 0.5034], ["Mn", "3a", 0, 0, 0.627], ["Co", "3a", 0, 0, 0.3138], ["Co", "3a", 0, 0, 0.8138], ["Co", "9b", 0.1664, 0.8336, 0.8983], ["Co", "9b", 0.1676, 0.8324, 0.3962]]}}, "values": {"formation_energy_eV_per_atom": -0.009, "energy_above_hull_meV_per_atom": 29, "cohesive_energy_eV_per_atom": 3.86, "band_gap_eV": 0.0, "states_at_fermi_level_per_eV_per_atom": 0.65, "unenhanced_sommerfeld_coefficient_mJ_per_K2_per_mol_of_atoms": 1.54, "density_g_per_cm3": 6.38, "volume_Å3_per_atom": 12.99, "magnetic_order": "ferromagnetic", "kind_of_order_is_decided_in_this_method": true, "net_moment_μB_per_formula_unit": 17.23, "dimensions_of_bonding": 3, "is_polar": true, "nearest_neighbours_Å": {"Co–Co": 2.38, "Mg–Co": 2.76, "Mn–Co": 2.76}, "neighbours": {"Mg1": "12 Co (3 at 2.76, 3 at 2.81 and 6 at 2.82 Å), 3 Mn at 2.92 Å and 1 Mg at 2.96 Å", "Mg2": "12 Co (3 at 2.81 and 9 at 2.82 Å) and 4 Mg (3 at 2.95 and 1 at 2.96 Å)", "Mg3": "12 Co (6 at 2.80, 3 at 2.82 and 3 at 2.86 Å), 1 Mn at 2.92 Å and 3 Mg at 2.95 Å", "Mn": "12 Co (3 at 2.76, 3 at 2.81 and 6 at 2.82 Å) and 4 Mg at 2.92 Å", "Co1": "6 Co at 2.38 Å, 3 Mg at 2.81 Å and 3 Mn at 2.81 Å [icosahedron]", "Co2": "6 Co (3 at 2.40 and 3 at 2.41 Å) and 6 Mg (3 at 2.81 and 3 at 2.82 Å) [icosahedron]", "Co3": "6 Co (1 at 2.38, 4 at 2.40 and 1 at 2.41 Å), 4 Mg (1 at 2.76, 2 at 2.80 and 1 at 2.82 Å) and 2 Mn at 2.82 Å [icosahedron]", "Co4": "6 Co at 2.38 to 2.41 Å, 1 Mn at 2.76 Å and 5 Mg (4 at 2.82 and 1 at 2.86 Å) [icosahedron]"}, "lowest_mixture_of_other_formulas": [{"formula": "Co", "share_of_atoms": 0.5}, {"formula": "MnCo2", "space_group": "Cmmm", "share_of_atoms": 0.25, "formation_energy_eV_per_atom": -0.151, "structure_is_from": "our own calculations"}, {"formula": "Mg", "share_of_atoms": 0.25}], "energy_above_that_mixture_meV_per_atom": 29}, "run_times": {"relaxation_and_ground_state": ["The learned potential PET-OMat, first guess at the structure, which DFT may not use (12 atoms): 8 s on 4 vCPUs (AMD EPYC).", "r²SCAN single point, 17 runs (12 atoms, spin-polarised): from 16 s (64 k-points) to 49 s (256 k-points, light settings) on 4 vCPUs (AMD EPYC), summing to 9.6 min.", "r²SCAN single point, 18 runs (spin-polarised): from 13 s to 66 s (both of those: 24 atoms, 128 k-points, light settings) on 16 vCPUs (AMD EPYC), summing to 7.2 min.", "r²SCAN relaxation, 4 runs (spin-polarised): from 18 s (12 atoms, 256 k-points, 2 steps) to 71 s (24 atoms, 128 k-points, 9 steps) on 16 vCPUs (AMD EPYC), summing to 2.5 min.", "r²SCAN single point, 3 runs (24 atoms, 128 k-points, spin-polarised, light settings): 50 to 55 s each on 16 vCPUs (AMD EPYC), summing to 2.7 min.", "r²SCAN single point with band energies (12 atoms, 700 k-points, bands at 154 k-points, spin-polarised): 44 s on 16 vCPUs (AMD EPYC).", "Together these used 4.1 vCPU-hours."]}}